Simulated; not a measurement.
{"formula": "YMnNi4", "space_group": "Cmmm", "property": "relaxed structure and formation energy", "method": {"name": "r²SCAN", "program": "dft", "known_error": "On magnetic metals in our tests, it missed measured formation enthalpies by 0.08 eV per atom and volumes by 2% on average. Its competing phases and elements may have used any of our builds. Put on one zero, their energies agreed within 0.13 meV per atom in nine of ten, but about one magnetic run in fifty ended in another state."}, "notes": ["A learned potential took the relaxation's first steps, and DFT finished it. No distortion of lower symmetry was looked for, except any that an order of spins or orbitals brings, so the crystal may be unstable against one.", "The hull is built from a list of measured and predicted phases of these elements, in the same method. Most of those were relaxed by a learned potential and then loosely by DFT, which in a few left the potential's cell as it was.", "In our tests the cohesive energies of 22 transition metals missed by 0.4 eV per atom on average, and a compound carries its elements' errors in proportion.", "The states at the Fermi level are averaged over about 0.1 eV.", "A label such as Ni1 counts that element's sites, in the structure's order.", "The formation energy is relative to hcp Y (ferromagnetic in r²SCAN, unlike the real metal; the moments lower that metal by about 40 meV per Y atom), antiferromagnetic δ-Mn (lower in r²SCAN than its usual form) and ferromagnetic fcc Ni.", "r²SCAN can give a metal moments that are too large, or that the real one lacks, and can choose the wrong order."], "values": {"formation_energy_eV_per_atom": -0.324, "energy_above_hull_meV_per_atom": 6, "cohesive_energy_eV_per_atom": 4.65, "band_gap_eV": 0.0, "states_at_fermi_level_per_eV_per_atom": 0.58, "unenhanced_sommerfeld_coefficient_mJ_per_K2_per_mol_of_atoms": 1.37, "density_g_per_cm3": 7.52, "volume_Å3_per_atom": 13.93, "magnetic_order": "ferromagnetic", "kind_of_order_is_decided_in_this_method": true, "net_moment_μB_per_formula_unit": 4.83, "dimensions_of_bonding": 3, "is_polar": false, "nearest_neighbours_Å": {"Ni–Ni": 2.43, "Mn–Ni": 2.45, "Y–Ni": 2.77}, "neighbours": {"Y": "14 Ni (2 at 2.77, 4 at 2.87 and 8 at 3.17 Å) and 4 Mn at 3.17 Å", "Mn": "8 Ni (4 at 2.45 and 4 at 2.49 Å) and 4 Y at 3.17 Å [icosahedron]", "Ni1": "6 Ni (4 at 2.43 and 2 at 2.46 Å), 2 Mn at 2.45 Å and 4 Y at 3.17 Å [icosahedron]", "Ni2": "7 Ni (4 at 2.43, 2 at 2.78 and 1 at 2.96 Å), 2 Mn at 2.49 Å and 3 Y (1 at 2.77 and 2 at 2.87 Å)"}, "shortest_distances_of_other_pairs_Å": {"Y–Y": 4.0, "Mn–Mn": 4.0}, "lowest_mixture_of_other_formulas": [{"formula": "YNi3", "space_group": "R-3m", "share_of_atoms": 0.667, "formation_energy_eV_per_atom": -0.349, "structure_is_from": "the Materials Project"}, {"formula": "MnNi", "space_group": "Pm-3m", "share_of_atoms": 0.333, "formation_energy_eV_per_atom": -0.292, "structure_is_from": "the Materials Project"}], "energy_above_that_mixture_meV_per_atom": 6}, "structure": {"cell": {"a": 4.922, "b": 8.496, "c": 3.997}, "sites": [["Y", "2a", 0, 0, 0], ["Mn", "2c", 0.5, 0, 0.5], ["Ni", "4f", 0.25, 0.25, 0.5], ["Ni", "4i", 0, 0.3259, 0]], "relaxed_in": "r²SCAN", "before_relaxation": {"source": "a guess, made by putting other elements into another crystal's structure, and relaxing or resizing it with learned potentials", "space_group": "Cmmm", "cell": {"a": 4.921, "b": 8.541, "c": 3.978}, "sites": [["Y", "2a", 0, 0, 0], ["Mn", "2c", 0.5, 0, 0.5], ["Ni", "4f", 0.25, 0.25, 0.5], ["Ni", "4i", 0, 0.3248, 0]]}}, "notes_on_the_results": {"notes": ["Another structure of this formula, one from the Materials Project in space group F-43m, lies 9 meV per atom above the crystal.", "The relaxed crystal is itself among the listed phases, one built by analogy with a form of LaNi₄Pt."]}, "run_times": {"relaxation_and_ground_state": ["The learned potential PET-OMat, first guess at the structure, which DFT may not use (6 atoms): 7 s on 4 vCPUs (AMD EPYC).", "r²SCAN single point, 10 runs (spin-polarised): from 10 s (6 atoms, 120 k-points) to 31 s (6 atoms, 1,100 k-points) on 4 vCPUs (AMD EPYC), summing to 2.9 min.", "r²SCAN single point, 4 runs (spin-polarised): from 10 s (12 atoms, 210 k-points, light settings) to 28 s (12 atoms, 600 k-points) on 16 vCPUs (AMD EPYC), summing to 70 s.", "r²SCAN relaxation, 2 runs (spin-polarised, 5 steps): 12 s (6 atoms, 504 k-points) and 24 s (12 atoms, 256 k-points) on 16 vCPUs (AMD EPYC).", "r²SCAN single point with band energies (6 atoms, 1,100 k-points, bands at 393 k-points, spin-polarised): 17 s on 16 vCPUs (AMD EPYC).", "Together these used 45 vCPU-minutes."]}}